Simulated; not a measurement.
{"material": "amorphous Si₄₇Te₅₃", "family": "selector and phase-change alloys", "design": {"base": "Te", "second": "Si", "second_percent": 47, "third": null, "third_percent": 0, "fourth": null, "fourth_percent": 0}, "nominal_atomic_percent": {"Si": 47.0, "Te": 53.0}, "method": "One cell of this glass, which learned potentials quenched from the melt and DFT then relaxed. One cell's values scatter about the glass's. The melts were cooled under a load, which was chosen to bring six trial glasses near their measured densities. So fast a quench leaves more disorder than a real glass has, and the composition may really crystallise or unmix. VASP then calculated the cells in r²SCAN+rVV10 at one k-point, without spin. A cell counts as relaxed if no force is over 0.15 eV/Å. A learned potential proposes how the ions follow a strain or a field, and directions in which it slides are pinned. That can leave one cell's modulus a fifth too high. The moduli are Voigt's averages, an upper bound. Neighbours are counted within 0.4 Å of the sum of their covalent radii but not across four-membered rings, and their means are over the atoms. The mean bond length averages each kind of bond's median. The formation energy is from the elements' crystals and molecules, whose runs had their own cutoff and k-meshes, with no correction. The electrons' responses are plain r²SCAN's. The spectrum is of independent electrons on a finer mesh, with the empty bands raised by HSE06's shift. Tauc's line is fitted where α is 100,000 to 400,000 per cm. The index is at 1550 nm, from that spectrum alone. The index leaves out the defects' absorption, below the Tauc gap or under 0.25 eV in r²SCAN. A nearly gapless cell's index can be a fifth from the others'.", "check_against_measurements": {"summary": "Against measurements on chalcogenide films and glasses, this method's mean error, and its root-mean-square error in a change, were: density 3% low and 4% (32 cases, and 1 with no value); Young's modulus 14% low and 20% (32 cases); index 7% high and 11% (18 cases); dielectric constant κ 4% high and 24% (8 cases, and 2 with no value); Tauc gap 22% low and 29% (27 cases). Over amorphous materials of all sorts, they were 1% high and 2% for 50 bond lengths, and 1% high and 13% for 53 coordination numbers. Between like materials the Tauc gap did no better than predicting no change. There were too few cases to judge dielectric constant κ. No formation energy or thermal conductivity was compared.", "properties": {"density": {"bar": "met", "least_change_taken_as_resolved": "10%"}, "Young's modulus": {"bar": "missed, with an error in a change of 20%, against a bar of 13% and 44% for predicting no change", "least_change_taken_as_resolved": "22%"}, "refractive index": {"bar": "missed, with an error in a change of 11%, against a bar of 3.5% and 22% for predicting no change", "least_change_taken_as_resolved": "13%"}, "mean bond length": {"bar": "missed, with an error in a change of 2.7% among films, against a bar of 2% and 22% for predicting no change", "least_change_taken_as_resolved": "4%"}, "mean coordination number": {"bar": "missed, with an error in a change of 13% (15% among films), against a bar of 10% and 69% for predicting no change", "least_change_taken_as_resolved": "17%"}}, "failed": {"Tauc gap, between like materials": "an error in a change of 29%, against a bar of 9% and 24% for predicting no change"}}, "atoms_in_the_cell": {"Si": 47, "Te": 53}, "density_g_per_cm3": 4.192, "youngs_modulus_gpa": 30.315, "mean_coordination": 2.94, "mean_bond_length_angstrom": 2.494, "formation_energy_ev_per_atom": 0.058, "static_dielectric_constant": 12.016, "refractive_index": 3.248, "tauc_gap_ev": 1.063, "bulk_modulus_gpa": 21.547, "shear_modulus_gpa": 11.977, "electronic_dielectric_constant": 9.658, "hse06_gap_between_levels_at_gamma_ev": 1.155, "failures": [], "structure_from_the_learned_potential": {"cubic_cell_side_angstrom": 14.719, "positions_angstrom": {"Si": [[7.092, 5.299, 8.917], [7.7, 10.975, 1.655], [10.718, 5.099, 8.013], [14.411, 3.692, 2.342], [8.204, 13.266, 1.759], [10.056, 3.835, 9.827], [6.323, 5.607, 2.249], [1.921, 0.847, 9.52], [9.388, 10.222, 0.191], [3.462, 2.659, 1.679], [3.089, 8.479, 11.082], [12.866, 10.771, 3.392], [5.333, 6.847, 8.871], [2.781, 11.556, 9.0], [8.466, 9.986, 8.083], [11.686, 9.636, 5.153], [2.944, 13.789, 8.346], [9.843, 11.327, 10.858], [2.251, 0.161, 13.614], [2.014, 8.11, 7.343], [11.238, 3.768, 14.263], [14.613, 12.236, 14.05], [2.837, 10.317, 6.994], [12.519, 11.466, 13.252], [11.779, 12.662, 2.496], [9.798, 13.532, 3.486], [11.099, 11.841, 0.375], [4.491, 12.864, 1.807], [0.339, 8.214, 5.658], [2.553, 1.615, 11.671], [0.497, 11.219, 3.546], [2.002, 11.826, 5.281], [6.192, 14.491, 1.946], [13.601, 4.423, 5.811], [6.839, 3.248, 7.835], [13.682, 6.514, 4.682], [5.0, 1.959, 8.615], [9.457, 10.423, 5.803], [2.547, 14.036, 1.195], [0.615, 12.662, 1.591], [11.974, 3.554, 11.186], [6.201, 9.082, 8.567], [1.556, 11.418, 12.612], [8.314, 4.96, 10.911], [14.04, 3.132, 10.087], [8.468, 6.748, 14.12], [8.967, 4.491, 14.421]], "Te": [[2.68, 2.706, 7.935], [0.598, 11.745, 10.279], [7.461, 3.434, 12.715], [8.763, 6.597, 7.495], [14.656, 4.877, 8.168], [8.205, 3.957, 2.012], [12.572, 9.216, 12.325], [5.36, 10.707, 0.736], [2.84, 0.817, 3.275], [10.206, 7.903, 0.763], [1.146, 3.759, 11.71], [6.42, 3.757, 5.369], [8.132, 12.266, 9.231], [6.629, 0.454, 4.335], [2.17, 9.05, 13.329], [14.52, 14.599, 13.176], [11.337, 1.721, 12.791], [8.806, 1.848, 8.764], [1.261, 3.041, 0.421], [1.042, 8.055, 9.688], [3.937, 4.877, 2.756], [4.307, 12.292, 4.276], [9.565, 13.914, 14.498], [3.738, 6.314, 6.945], [5.024, 1.793, 11.154], [11.64, 13.01, 11.34], [8.216, 10.644, 12.693], [5.374, 1.61, 0.3], [3.61, 12.892, 12.73], [13.647, 14.362, 2.419], [12.537, 6.668, 8.789], [6.903, 6.498, 4.554], [5.314, 10.066, 6.435], [7.944, 9.657, 3.854], [11.957, 3.123, 1.917], [13.618, 9.933, 6.835], [0.227, 2.672, 4.622], [1.705, 8.963, 3.612], [5.275, 14.378, 7.617], [11.266, 7.202, 4.596], [1.162, 13.833, 6.542], [6.086, 7.068, 0.208], [4.737, 10.436, 10.39], [14.118, 0.81, 9.206], [9.592, 12.916, 5.93], [4.552, 6.477, 11.247], [13.132, 9.573, 1.233], [0.04, 6.163, 2.41], [8.697, 7.323, 11.678], [9.272, 1.247, 3.943], [12.401, 5.477, 12.799], [11.319, 3.494, 6.171], [10.629, 9.449, 9.356]]}}, "structure_relaxed_by_dft": {"cubic_cell_side_angstrom": 14.739, "positions_angstrom": {"Si": [[7.136, 5.344, 8.919], [7.682, 11.011, 1.66], [10.771, 5.087, 8.026], [14.517, 3.741, 2.392], [8.186, 13.292, 1.777], [10.046, 3.855, 9.818], [6.368, 5.556, 2.274], [1.915, 0.792, 9.573], [9.355, 10.277, 0.184], [3.501, 2.615, 1.721], [3.113, 8.466, 11.063], [12.811, 10.785, 3.361], [5.336, 6.854, 8.819], [2.793, 11.548, 8.99], [8.544, 9.9, 8.136], [11.68, 9.62, 5.126], [2.972, 13.788, 8.393], [9.802, 11.339, 10.916], [2.299, 0.141, 13.68], [2.033, 8.137, 7.306], [11.31, 3.929, 14.309], [14.625, 12.251, 14.062], [2.824, 10.334, 6.969], [12.51, 11.524, 13.307], [11.762, 12.674, 2.462], [9.807, 13.511, 3.486], [11.049, 11.893, 0.355], [4.473, 12.847, 1.83], [0.335, 8.268, 5.655], [2.516, 1.602, 11.716], [0.411, 11.268, 3.537], [1.972, 11.811, 5.255], [6.162, 14.489, 1.979], [13.673, 4.424, 5.831], [6.861, 3.291, 7.873], [13.763, 6.52, 4.725], [5.009, 2.027, 8.67], [9.462, 10.361, 5.801], [2.522, 14.021, 1.227], [0.577, 12.679, 1.575], [11.966, 3.547, 11.138], [6.184, 9.086, 8.523], [1.545, 11.441, 12.603], [8.346, 5.022, 10.915], [14.021, 3.094, 10.042], [8.387, 6.772, 14.169], [9.016, 4.539, 14.44]], "Te": [[2.674, 2.632, 7.936], [0.587, 11.706, 10.26], [7.672, 3.368, 12.684], [8.837, 6.605, 7.486], [14.736, 4.854, 8.173], [8.17, 3.823, 1.939], [12.69, 9.315, 12.251], [5.331, 10.665, 0.804], [2.823, 0.785, 3.3], [10.165, 7.953, 0.73], [1.016, 3.691, 11.758], [6.425, 3.746, 5.429], [8.135, 12.219, 9.21], [6.658, 0.433, 4.359], [2.138, 9.043, 13.288], [14.604, 14.609, 13.14], [11.528, 1.829, 12.927], [8.837, 1.869, 8.755], [1.318, 3.066, 0.45], [1.073, 8.049, 9.658], [4.044, 4.752, 2.923], [4.282, 12.373, 4.31], [9.554, 13.996, 14.544], [3.762, 6.339, 6.856], [4.967, 2.052, 11.202], [11.61, 13.024, 11.351], [8.13, 10.73, 12.731], [5.324, 1.538, 0.264], [3.623, 12.912, 12.688], [13.593, 14.415, 2.293], [12.58, 6.668, 8.8], [7.051, 6.506, 4.533], [5.304, 10.134, 6.419], [7.745, 9.767, 3.913], [12.027, 3.442, 1.978], [13.588, 9.948, 6.829], [0.26, 2.634, 4.649], [1.705, 9.048, 3.585], [5.353, 14.391, 7.834], [11.335, 7.179, 4.564], [1.204, 13.832, 6.55], [5.981, 6.96, 0.231], [4.756, 10.42, 10.373], [14.138, 0.768, 9.178], [9.668, 12.864, 5.936], [4.5, 6.4, 11.162], [13.095, 9.577, 1.197], [0.258, 6.188, 2.548], [8.572, 7.392, 11.734], [9.326, 1.202, 3.97], [12.257, 5.588, 12.626], [11.418, 3.44, 6.234], [10.697, 9.406, 9.528]]}}, "run_times": ["melt and quench on a learned NEP in LAMMPS, and an anneal on PET-MAD-S 1.6, 6 runs (100 atoms): 819 to 846 s each on 4 vCPUs (AMD EPYC).", "r²SCAN+rVV10 relaxation in VASP, 6 runs (100 atoms): 345 to 950 s each on 16 vCPUs (AMD EPYC, Intel Xeon).", "r²SCAN response to a field in VASP, 4 runs (100 atoms): 1,319 to 2,575 s each on 16 vCPUs (AMD EPYC).", "r²SCAN+rVV10 force constants in VASP, 4 runs (100 atoms): 460 to 742 s each on 16 vCPUs (AMD EPYC).", "r²SCAN+rVV10 elastic constants in VASP, 6 runs (100 atoms): 591 to 1,138 s each on 16 vCPUs (AMD EPYC).", "HSE06 levels in VASP, 4 runs (100 atoms): 125 to 269 s each on 16 vCPUs (AMD EPYC, Intel Xeon).", "r²SCAN optical spectrum in VASP, 4 runs (100 atoms): 526 to 951 s each on 16 vCPUs (AMD EPYC, Intel Xeon)."]}